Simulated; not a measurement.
{"formula": "AgIBr5", "space_group": "P-1", "property": "relaxed structure and formation energy", "method": {"name": "r²SCAN+rVV10", "program": "dft", "known_error": "On layered crystals in our tests, it missed measured formation enthalpies by 0.08 eV per atom and volumes by 1.9% on average. Its competing phases and elements may have used any of our builds. Put on one zero, their energies agreed within 0.13 meV per atom in nine of ten, but about one magnetic run in fifty ended in another state."}, "notes": ["DFT took every step of the relaxation. No distortion of lower symmetry was looked for, except any that an order of spins or orbitals brings, so the crystal may be unstable against one.", "The values with spin–orbit coupling rest on a further run, with no atom moved. All the others leave it out.", "The hull is built from a list of measured and predicted phases of these elements, in the same method. Most of those were relaxed by a learned potential and then loosely by DFT, which in a few left the potential's cell as it was.", "In our tests the cohesive energies of 22 transition metals missed by 0.4 eV per atom on average, and a compound carries its elements' errors in proportion.", "A label such as Ag1 counts that element's sites, in the structure's order.", "The formation energy is relative to fcc Ag, solid I₂ and solid Br₂."], "caution": "Some of these results are doubtful; see the notes after them.", "values": {"formation_energy_eV_per_atom": -0.112, "energy_above_hull_meV_per_atom": 46, "cohesive_energy_eV_per_atom": 1.83, "band_gap_eV": 0.0, "states_at_fermi_level_per_eV_per_atom": 0.16, "unenhanced_sommerfeld_coefficient_mJ_per_K2_per_mol_of_atoms": 0.37, "density_g_per_cm3": 4.44, "volume_Å3_per_atom": 33.92, "magnetic_order": "none", "formation_energy_with_spin_orbit_eV_per_atom": -0.111, "band_gap_with_spin_orbit_eV": 0.0, "states_at_fermi_level_with_spin_orbit_per_eV_per_atom": 0.16, "dimensions_of_bonding": 2, "is_polar": false, "nearest_neighbours_Å": {"Ag–Br": 2.53, "I–Br": 2.59}, "neighbours": {"Ag1": "6 Br (2 at 2.53, 2 at 2.54 and 2 at 3.15 Å) [AgBr₆ octahedron, uneven bonds, angles 74 to 106°]", "Ag2": "6 Br (2 at 2.63, 2 at 2.69 and 2 at 2.98 Å) [AgBr₆ octahedron, uneven bonds, angles 79 to 101°]", "I": "4 Br at 2.59 to 2.85 Å [IBr₄ square, angles 87 to 94°]", "Br1": "2 Ag at 2.54 and 2.63 Å (134° apart)", "Br2 and Br3": "1 I at 2.59 to 2.68 Å and 1 Ag at 2.98 to 3.15 Å (I–Br–Ag 135 to 137°)", "Br4 and Br5": "1 Ag at 2.53 to 2.69 Å and 1 I at 2.72 to 2.85 Å (Ag–Br–I 100 to 103°)"}, "lowest_mixture_of_other_formulas": [{"formula": "IBr3", "space_group": "P-1", "share_of_atoms": 0.571, "formation_energy_eV_per_atom": -0.043, "structure_is_by_analogy": true}, {"formula": "Ag3Br4", "space_group": "C2/m", "share_of_atoms": 0.333, "formation_energy_eV_per_atom": -0.397, "structure_is_by_analogy": true}, {"formula": "Br2", "share_of_atoms": 0.095}], "energy_above_that_mixture_meV_per_atom": 46}, "structure": {"cell": {"a": 7.644, "b": 8.478, "c": 8.677, "alpha": 112.73, "beta": 107.77, "gamma": 97.11}, "sites": [["Ag", "1a", 0, 0, 0], ["Ag", "1g", 0, 0.5, 0.5], ["I", "2i", 0.2777, 0.1198, 0.548], ["Br", "2i", 0.0471, 0.6977, 0.8377], ["Br", "2i", 0.1996, 0.7654, 0.4195], ["Br", "2i", 0.2662, 0.1695, 0.8581], ["Br", "2i", 0.3534, 0.4757, 0.6518], ["Br", "2i", 0.336, 0.0831, 0.2286]], "relaxed_in": "r²SCAN+rVV10", "before_relaxation": {"source": "a calculated one from the Alexandria database", "space_group": "P-1", "cell": {"a": 8.789, "b": 8.873, "c": 8.89, "alpha": 113.76, "beta": 93.34, "gamma": 107.81}, "sites": [["Ag", "1a", 0, 0, 0], ["Ag", "1g", 0, 0.5, 0.5], ["I", "2i", 0.2565, 0.1491, 0.4997], ["Br", "2i", 0.0546, 0.7132, 0.8197], ["Br", "2i", 0.2316, 0.8206, 0.4103], ["Br", "2i", 0.2419, 0.2163, 0.8125], ["Br", "2i", 0.2923, 0.5019, 0.5765], ["Br", "2i", 0.2927, 0.105, 0.1712]]}}, "notes_on_the_results": {"notes": ["The states at the Fermi level are averaged over about 0.1 eV. Its bands overlap so little that this average may be what gives it most of them, so they and the Sommerfeld coefficient are only rough.", "The crystal's relaxation moved far from the starting structure.", "Through its 6 Br, each Ag shares corners with 2 Ag (Ag–Br–Ag 134°) and 4 I. Through its 4 Br, I shares corners with 4 Ag.", "The strongest bonds, judged by their lengths, form layers, and the shortest contact between those is Br–Br at 3.58 Å.", "Started from a learned potential's guess instead, DFT relaxes the crystal into another form, which isn't clearly lower.", "No lower state came from starting with parallel or opposed spins.", "Any gap is under 0.05 eV, as the valence and conduction bands touch or nearly do. They are at most 0.02 eV apart.", "With spin–orbit coupling any gap is at most 0.04 eV.", "Its bands, in r²SCAN+rVV10, touch or overlap only slightly, and that functional can close a real gap."]}, "run_times": {"relaxation_and_ground_state": ["The learned potential PET-MAD, first guess at the structure, which DFT may not use (14 atoms): 9 s on 4 vCPUs (AMD EPYC).", "r²SCAN+rVV10 single point, 28 runs: from 7 s (14 atoms, 45 k-points, spin-polarised, light settings) to 50 s (28 atoms, 24 k-points, spin-polarised, light settings) on 16 vCPUs, summing to 8.9 min.", "r²SCAN+rVV10 relaxation, 9 runs (14 atoms): from 9 s (3×3×3 k-mesh, 2 steps) to 3.2 min (80 k-points, spin-polarised, 14 steps) on 16 vCPUs, summing to 8.3 min.", "r²SCAN+rVV10 single point with band energies, 2 runs (14 atoms, 100 k-points): 27 s (bands at 44 k-points) and 35 s (bands at 260 k-points) on 16 vCPUs (Intel Xeon).", "r²SCAN+rVV10 single point with density of states (14 atoms, 45 k-points, 360-point k-mesh for the density of states): 54 s on 16 vCPUs (Intel Xeon).", "r²SCAN+rVV10+SOC single point with density of states (14 atoms, 45 k-points, 360-point k-mesh for the density of states): 11 min on 16 vCPUs (Intel Xeon).", "r²SCAN+rVV10+SOC single point with band energies (14 atoms, 45 k-points, bands at 13 k-points): 18 s on 16 vCPUs (AMD EPYC).", "Together these used 8.2 vCPU-hours."]}}